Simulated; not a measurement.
{"formula": "Cs5Au4I", "space_group": "P4/mmm", "property": "spin–orbit splittings at the band edges", "method": {"name": "r²SCAN with spin–orbit coupling", "program": "dft", "known_error": "In our tests on 11 semiconductors with no atom heavier than tellurium, r²SCAN's split-off energies were typically 5% under the measured ones (in Carrier and Wei, arXiv:cond-mat/0403409), while its gaps are usually too narrow, and its spin splittings have had only one test against measurement (Sakano et al., arXiv:1205.3005)."}, "notes": ["The bands, and so the gap, were made self-consistent with spin–orbit coupling, with no atom moved.", "The crystal has an inversion, which with time reversal keeps every level twofold, so no band's spins are split.", "The remaining notes are on the crystal's structure and ground state.", "In an intermetallic compound, boride, carbide or silicide of a transition metal, the gap in r²SCAN can be too wide as well as too narrow."], "values": {"r²SCAN_gap_without_the_coupling_eV": 1.64, "r²SCAN_gap_with_the_coupling_eV": 1.61, "valence_top_at": "M", "conduction_bottom_at": "R", "valence_spin_splitting_meV": 0, "valence_spin_splitting_coefficient_α_eV_Å": 0, "conduction_spin_splitting_meV": 0, "conduction_spin_splitting_coefficient_α_eV_Å": 0}, "structure": {"cell": {"a": 4.361, "c": 21.632}, "sites": [["Cs", "1a", 0, 0, 0], ["Cs", "2g", 0, 0, 0.1942], ["Cs", "2g", 0, 0, 0.3902], ["Au", "2h", 0.5, 0.5, 0.0972], ["Au", "2h", 0.5, 0.5, 0.2903], ["I", "1d", 0.5, 0.5, 0.5]], "relaxed_in": "r²SCAN", "starting_structure": "a calculated one from the Alexandria database"}, "ground_state": {"method": "r²SCAN", "program": "dft", "energy_above_hull_meV_per_atom": 13, "magnetic_order": "none"}, "notes_on_the_results": {"notes": ["Without the coupling, neither edge is a threefold level that lies clear of the other bands, so no split-off energy is given."]}, "run_times": {"this_property": ["r²SCAN+SOC single point with band energies (10 atoms, 32 k-points, with a search for the band edges over many further k-points): 20 s on 16 vCPUs (Intel Xeon)."]}}